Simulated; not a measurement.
{"material": "amorphous SiO₂/largely crystalline HfO₂ with an oxide layer of 75% Ta and 25% Cs", "family": "dipole layers between amorphous silica and largely crystalline hafnia", "design": {"dopant": "Ta", "codopant": "Cs", "share": 25}, "added_cations_1e14_per_cm2": {"Cs": 1.81, "Ta": 5.44}, "method": "Learned potentials made this structure. NEP89 quenched the two films, and PET-MAD relaxed them, and then, with every mass set to 25 u, melted the middle of the stack at 5000 K, held it at 3200 K for 4.5 ps, cooled it to 1400 K in 9 ps and then to 100 K, and relaxed it. r²SCAN at 500 eV (PAW, Γ point, dipole correction) then relaxed it for up to 12 steps, towards 0.12 eV/Å. Atoms tagged 0 stayed where the potentials put them, and those tagged 2 moved as one body. The undoped stacks' and crystalline oxides' values were calculated beforehand in the DFT code, with the same PAW files. A threshold shift is the vacuum step of a blank, which is the same stack with a layer of HfO₂, less this stack's.", "check_against_measurements": "This method missed its check: for six elements, differences between mean shifts were 0.32 V off, where 0.25 was allowed and predicting no change gives 0.44. That supports a large change's direction, and not its size. The other quantities are unchecked. No measured shift was compared for Cs.", "limits": "There is no silicon channel, gate metal or fixed charge, and the layer was put at the interface by hand. The potentials have no explicit long-range electrostatics. PET-MAD's energies favour large dipoles more than r²SCAN's do, so it probably exaggerates differences between layers. The slab's free faces can set its gap. The melt's height is fixed by an assumed volume for each oxide, which the added thickness mostly repeats.", "note": "This is one small glass. Its step scatters from glass to glass by 0.6 to 1.2 V, depending on the layer, so only the mean of many is a prediction. A state's shares are as the DFT code divides it among the atoms, and another division would give other shares.", "zero_of_the_shifts": "The blank only adds HfO₂ to HfO₂, which should shift nothing, yet its vacuum step lies 0.26 ± 0.05 V from that of the stack with no layer, for an unknown cause. So the zero of these shifts is unsure by about that much, and those from the blank were mostly more negative than the measured ones.", "threshold_shift_of_all_cells_V": {"mean": -0.837, "standard_error": 0.093, "cells": 128, "mean_from_the_stack_with_no_layer": -0.572}, "r2SCAN": {"vacuum_step_hafnia_less_silica_eV": -0.188, "slab_gap_eV": 3.653, "highest_filled_state_shares": {"Si": 0.0, "O": 0.95, "Hf": 0.04, "Ta": 0.01, "Cs": 0.0}, "lowest_empty_state_shares": {"Si": 0.0, "O": 0.34, "Hf": 0.05, "Ta": 0.61, "Cs": 0.0}, "threshold_shift_V": -1.645, "largest_force_left_eV_per_angstrom": 0.083, "dopants": {"Cs": {"effective_coordination_number": 6.8, "oxygen_bond_angstrom": 3.131, "share_of_its_oxygens_on_Si": 0.64, "share_of_its_oxygens_on_Hf": 0.21}, "Ta": {"effective_coordination_number": 5.66, "oxygen_bond_angstrom": 1.983, "share_of_its_oxygens_on_Si": 0.28, "share_of_its_oxygens_on_Hf": 0.59}}, "Si_O_Si_bridges": 43, "oxygens_on_one_Si": 10, "O_O_bonds": 0}, "structure_from_the_learned_potentials": {"cell_angstrom": [10.5, 10.5, 30.0], "elements": "Si O O O O Si O Si O O O O O O O O Si O O O O Si Si O Si Si Si Si O O O O O O O O O Si O O O Si Si O O O Si O Si Si Si Si O O Si O O O O O O O Si Si O O Si Si O Si O O Hf O O O Hf O O Hf O Hf Hf Hf O O O Hf Hf Hf O O O O O O O O O O O Hf O Hf Hf O O O Hf Hf O Hf O Hf O O O O O Hf Hf O O O O O Hf O O O O Hf Hf O Hf O O O O O O O Hf Hf O O O O O O O O Ta Cs Cs O O O O O O O Ta Ta Ta Ta O Ta", "tags": "111110011001101000000000011101110111111111001001100110110110101100000001212111111121211212121212122122221121111111212222212221112212211122221222111111111111111111111111", "positions_angstrom": [[0.88, 9.848, 13.585], [5.837, 3.644, 11.07], [0.213, 0.641, 14.25], [9.663, 6.894, 11.923], [3.904, 9.942, 10.6], [8.188, 0.898, 6.928], [1.486, 5.811, 5.279], [2.35, 9.639, 11.066], [9.068, 8.98, 10.322], [5.612, 6.841, 7.275], [10.018, 4.666, 8.538], [8.495, 3.467, 10.53], [8.672, 5.478, 14.163], [2.063, 1.444, 7.899], [6.885, 4.39, 19.501], [3.98, 1.221, 5.95], [5.26, 0.381, 6.521], [0.76, 6.857, 7.594], [5.217, 0.581, 8.121], [10.128, 4.132, 6.032], [8.543, 2.496, 7.254], [6.962, 6.324, 8.074], [1.515, 7.2, 6.188], [6.756, 0.891, 6.116], [4.861, 9.972, 9.23], [2.23, 4.3, 10.703], [9.973, 2.747, 10.83], [2.458, 9.467, 15.832], [9.312, 0.175, 5.953], [3.284, 3.065, 10.319], [7.456, 5.535, 11.834], [2.793, 0.479, 15.266], [3.102, 7.544, 6.402], [10.161, 9.287, 12.679], [4.406, 2.474, 12.867], [1.281, 8.33, 10.91], [6.332, 9.504, 9.859], [0.037, 3.363, 16.737], [1.603, 0.185, 10.155], [10.317, 1.707, 9.565], [6.718, 5.385, 9.391], [4.314, 3.448, 11.575], [1.259, 4.335, 5.992], [4.125, 8.691, 8.536], [1.848, 5.578, 9.759], [7.865, 5.227, 7.208], [2.407, 1.551, 6.268], [7.53, 7.547, 13.615], [8.375, 6.385, 12.84], [0.943, 5.465, 8.415], [9.067, 4.085, 7.287], [7.818, 9.155, 9.255], [1.35, 8.862, 14.761], [0.387, 9.993, 7.818], [10.17, 8.343, 11.364], [8.898, 7.987, 18.927], [1.448, 0.438, 5.573], [0.208, 5.027, 16.633], [6.057, 5.252, 15.596], [7.754, 7.709, 8.507], [9.924, 2.239, 12.42], [8.077, 10.421, 8.273], [7.182, 4.476, 10.671], [0.317, 2.207, 13.84], [0.643, 8.482, 5.635], [5.111, 9.277, 6.196], [0.287, 9.986, 6.195], [4.492, 8.036, 7.08], [2.027, 2.975, 5.535], [0.948, 0.635, 8.819], [1.867, 4.512, 7.495], [10.254, 2.974, 15.15], [8.525, 9.771, 23.183], [8.874, 2.931, 20.872], [4.644, 9.764, 24.669], [6.068, 6.377, 20.852], [10.388, 0.79, 20.591], [1.379, 4.492, 19.238], [1.438, 1.02, 19.241], [2.546, 6.12, 19.216], [4.511, 9.728, 17.756], [5.025, 8.126, 20.641], [0.69, 1.009, 24.28], [7.452, 6.318, 19.314], [7.41, 1.022, 22.9], [8.76, 6.323, 21.107], [7.967, 5.957, 17.256], [5.942, 1.017, 24.293], [7.64, 9.809, 19.208], [3.282, 6.255, 23.189], [3.637, 9.848, 20.968], [1.835, 9.757, 24.707], [6.528, 1.21, 19.187], [4.644, 6.258, 24.67], [3.587, 6.118, 20.973], [1.837, 6.254, 24.707], [0.965, 9.463, 20.348], [7.09, 6.27, 24.721], [1.84, 2.755, 24.706], [0.954, 6.338, 20.869], [4.694, 4.514, 22.705], [0.692, 8.007, 24.284], [4.69, 1.012, 22.708], [0.692, 4.507, 24.283], [2.68, 9.951, 19.028], [6.19, 9.82, 20.764], [4.647, 2.766, 24.662], [3.459, 2.744, 20.99], [7.939, 2.723, 19.096], [10.21, 7.899, 20.563], [0.86, 2.731, 20.743], [5.047, 1.133, 20.666], [1.406, 2.783, 17.407], [10.342, 4.61, 20.659], [9.937, 1.021, 22.696], [7.184, 10.34, 17.259], [9.942, 8.015, 22.7], [4.695, 8.006, 22.711], [9.895, 9.77, 24.654], [5.941, 4.517, 24.295], [8.528, 6.27, 23.189], [3.466, 6.184, 17.156], [7.412, 8.018, 22.903], [7.09, 2.768, 24.715], [7.087, 9.768, 24.712], [5.208, 1.325, 15.337], [5.132, 4.475, 20.644], [8.924, 9.669, 21.045], [2.164, 1.007, 22.892], [9.896, 6.265, 24.662], [3.858, 1.328, 18.871], [8.526, 2.771, 23.184], [3.28, 9.758, 23.19], [6.297, 8.153, 18.914], [5.566, 0.919, 17.296], [0.898, 7.21, 18.466], [9.939, 4.519, 22.699], [2.168, 8.005, 22.899], [7.412, 4.524, 22.904], [2.164, 4.506, 22.894], [9.066, 0.847, 19.153], [9.898, 2.767, 24.656], [5.943, 8.014, 24.298], [3.28, 2.758, 23.185], [2.197, 10.07, 12.619], [1.879, 2.591, 13.71], [3.601, 7.948, 19.115], [3.668, 8.391, 15.777], [6.016, 2.757, 21.157], [5.608, 6.049, 18.099], [3.3, 4.768, 11.905], [1.818, 9.573, 17.288], [4.94, 4.58, 16.969], [7.644, 10.415, 14.192], [1.944, 5.926, 14.373], [5.897, 3.028, 17.411], [3.852, 4.236, 18.912], [9.401, 5.322, 19.012], [9.312, 7.483, 15.953], [0.751, 3.746, 11.008], [6.268, 7.856, 16.09], [3.706, 3.601, 15.703], [4.789, 7.787, 17.285], [7.587, 6.58, 15.442], [9.924, 6.51, 17.48], [2.259, 2.762, 19.304], [9.193, 3.028, 17.581], [3.624, 2.085, 14.595]]}, "structure_after_r2SCAN": {"cell_angstrom": [10.5, 10.5, 30.0], "elements": "Si O O O O Si O Si O O O O O O O O Si O O O O Si Si O Si Si Si Si O O O O O O O O O Si O O O Si Si O O O Si O Si Si Si Si O O Si O O O O O O O Si Si O O Si Si O Si O O Hf O O O Hf O O Hf O Hf Hf Hf O O O Hf Hf Hf O O O O O O O O O O O Hf O Hf Hf O O O Hf Hf O Hf O Hf O O O O O Hf Hf O O O O O Hf O O O O Hf Hf O Hf O O O O O O O Hf Hf O O O O O O O O Ta Cs Cs O O O O O O O Ta Ta Ta Ta O Ta", "tags": "111110011001101000000000011101110111111111001001100110110110101100000001212111111121211212121212122122221121111111212222212221112212211122221222111111111111111111111111", "positions_angstrom": [[0.869, 9.857, 13.519], [5.858, 3.565, 10.931], [0.205, 0.685, 14.102], [9.703, 6.85, 11.686], [3.906, 9.976, 10.574], [8.188, 0.898, 6.928], [1.486, 5.811, 5.279], [2.356, 9.659, 11.024], [9.094, 9.029, 10.273], [5.612, 6.841, 7.275], [10.018, 4.666, 8.538], [8.49, 3.424, 10.38], [8.785, 5.567, 14.009], [2.063, 1.444, 7.899], [7.023, 4.576, 19.235], [3.98, 1.221, 5.95], [5.26, 0.381, 6.521], [0.76, 6.857, 7.594], [5.217, 0.581, 8.121], [10.128, 4.132, 6.032], [8.543, 2.496, 7.254], [6.962, 6.324, 8.074], [1.515, 7.2, 6.188], [6.756, 0.891, 6.116], [4.861, 9.972, 9.23], [2.257, 4.275, 10.606], [9.971, 2.742, 10.721], [2.525, 9.576, 15.681], [9.312, 0.175, 5.953], [3.301, 3.062, 10.146], [7.498, 5.448, 11.749], [2.803, 0.584, 15.096], [3.102, 7.544, 6.402], [10.192, 9.208, 12.622], [4.41, 2.374, 12.658], [1.312, 8.356, 10.791], [6.332, 9.493, 9.849], [0.153, 3.54, 16.515], [1.6, 0.256, 10.177], [10.289, 1.688, 9.471], [6.679, 5.381, 9.355], [4.333, 3.39, 11.414], [1.259, 4.335, 5.992], [4.125, 8.691, 8.536], [1.869, 5.606, 9.736], [7.865, 5.227, 7.208], [2.407, 1.551, 6.268], [7.584, 7.586, 13.333], [8.437, 6.382, 12.655], [0.943, 5.465, 8.415], [9.067, 4.085, 7.287], [7.82, 9.157, 9.248], [1.362, 8.915, 14.711], [0.387, 9.993, 7.818], [10.209, 8.336, 11.264], [9.03, 8.174, 18.654], [1.448, 0.438, 5.573], [0.309, 5.198, 16.358], [6.135, 5.411, 15.344], [7.754, 7.709, 8.507], [9.914, 2.27, 12.299], [8.077, 10.421, 8.273], [7.188, 4.424, 10.58], [0.346, 2.249, 13.694], [0.643, 8.482, 5.635], [5.111, 9.277, 6.196], [0.287, 9.986, 6.195], [4.492, 8.036, 7.08], [2.027, 2.975, 5.535], [0.948, 0.635, 8.819], [1.867, 4.512, 7.495], [10.305, 3.071, 14.966], [8.675, 9.956, 22.913], [9.018, 3.11, 20.611], [4.794, 9.949, 24.399], [6.214, 6.562, 20.596], [10.515, 0.98, 20.323], [1.504, 4.67, 18.978], [1.552, 1.202, 18.969], [2.668, 6.298, 18.95], [4.631, 9.891, 17.524], [5.167, 8.3, 20.38], [0.84, 1.195, 24.01], [7.584, 6.492, 19.057], [7.56, 1.207, 22.629], [8.912, 6.507, 20.831], [8.079, 6.121, 17.009], [6.092, 1.202, 24.023], [7.779, 9.979, 18.94], [3.432, 6.44, 22.918], [3.792, 10.031, 20.714], [1.985, 9.942, 24.437], [6.654, 1.371, 18.93], [4.794, 6.444, 24.4], [3.731, 6.276, 20.696], [1.987, 6.44, 24.437], [1.109, 9.652, 20.114], [7.24, 6.456, 24.451], [1.99, 2.941, 24.436], [1.099, 6.528, 20.599], [4.844, 4.7, 22.435], [0.842, 8.193, 24.014], [4.84, 1.197, 22.438], [0.842, 4.692, 24.013], [2.811, 10.134, 18.821], [6.339, 9.987, 20.498], [4.797, 2.952, 24.392], [3.61, 2.934, 20.722], [8.049, 2.887, 18.869], [10.349, 8.088, 20.3], [1.005, 2.913, 20.495], [5.19, 1.313, 20.411], [1.545, 2.968, 17.135], [10.478, 4.803, 20.392], [10.087, 1.207, 22.426], [7.293, 10.517, 16.993], [10.092, 8.201, 22.43], [4.845, 8.192, 22.441], [10.045, 9.956, 24.384], [6.091, 4.702, 24.025], [8.678, 6.456, 22.918], [3.572, 6.351, 16.896], [7.562, 8.204, 22.633], [7.24, 2.953, 24.445], [7.237, 9.953, 24.442], [5.246, 1.426, 15.118], [5.27, 4.66, 20.38], [9.069, 9.848, 20.767], [2.314, 1.192, 22.622], [10.046, 6.45, 24.392], [3.982, 1.504, 18.622], [8.676, 2.956, 22.914], [3.43, 9.943, 22.92], [6.419, 8.319, 18.639], [5.673, 1.077, 17.066], [1.027, 7.372, 18.188], [10.089, 4.704, 22.429], [2.318, 8.191, 22.628], [7.562, 4.709, 22.634], [2.314, 4.692, 22.623], [9.19, 1.025, 18.89], [10.048, 2.952, 24.386], [6.093, 8.2, 24.027], [3.43, 2.944, 22.915], [2.204, 10.045, 12.573], [1.899, 2.632, 13.5], [3.724, 8.115, 18.873], [3.765, 8.551, 15.556], [6.169, 2.938, 20.872], [5.712, 6.21, 17.843], [3.347, 4.713, 11.79], [1.908, 9.696, 17.135], [5.029, 4.728, 16.723], [7.58, 10.493, 13.903], [2.112, 6.069, 14.161], [6.01, 3.191, 17.132], [3.98, 4.396, 18.634], [9.545, 5.53, 18.746], [9.38, 7.661, 15.696], [0.776, 3.71, 10.855], [6.368, 8.031, 15.823], [3.797, 3.737, 15.452], [4.912, 7.947, 17.048], [7.664, 6.718, 15.219], [10.042, 6.699, 17.215], [2.378, 2.939, 19.053], [9.338, 3.23, 17.398], [3.651, 2.166, 14.423]]}, "run_times": ["melt and quench of 2 cells with the learned potential PET-MAD, 64 runs (168 atoms): 2,110 to 6,771 s each on 4 vCPUs (AMD EPYC, Intel Xeon).", "r²SCAN relaxation, 128 runs (168 atoms): 144 to 1,174 s each on 16 vCPUs (AMD EPYC, Intel Xeon).", "HSE06 single point, 4 runs (168 atoms): 467 to 1,101 s each on 16 vCPUs (AMD EPYC)."]}